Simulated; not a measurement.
{"formula": "La3FeGa5", "space_group": "P-62m", "property": "plasma frequency and Fermi velocity", "method": {"name": "r²SCAN", "program": "The DFT code and BoltzTraP2 26.3.1", "known_error": "In our tests on 28 metals, its plasma frequencies missed the measured ones by 13% in the median and were mostly too high, most of all in the magnets Fe and FeSn, at 1.7 and 2.6 times the measured."}, "notes": ["BoltzTraP2 interpolated the bands from 1719 irreducible k-points. The sums over the Fermi surface are at 300 K, without spin–orbit coupling. The plasma frequency is Drude's, unscreened. All electrons are taken to have one mean free path λ, which isn't calculated. Correlations that make electrons heavier are left out.", "These are the figures of the magnetic order that is given, and can change much with that order.", "The remaining notes are on the crystal's structure and ground state.", "r²SCAN puts the magnetic metals Cr, Fe and Co too low in energy beside many of their compounds, so one that has been made can seem unstable, most of all where that element is among its competing phases.", "r²SCAN can give a metal moments that are too large, or that the real one lacks, and can choose the wrong order."], "caution": "The crystal's structure or ground state is in some doubt; see the notes after the results.", "values": {"plasma_frequency_eV": 1.57, "rms_fermi_velocity_1e5_m_per_s": 2.15, "resistivity_times_mean_free_path_1e-16_ohm_m2": 46.1, "lowest_plasma_frequency_eV": 1.49, "highest_plasma_frequency_eV": 1.73, "resistivity_times_mean_free_path_along_best_axis_1e-16_ohm_m2": 38.5, "resistivity_times_mean_free_path_along_worst_axis_1e-16_ohm_m2": 51.2}, "structure": {"cell": {"a": 7.293, "c": 4.397}, "sites": [["La", "3f", 0.4069, 0, 0], ["Fe", "1a", 0, 0, 0], ["Ga", "2d", "1/3", "2/3", 0.5], ["Ga", "3g", 0.768, 0, 0.5]], "relaxed_in": "r²SCAN", "starting_structure": "a guess, made by putting other elements into a known structure and scaling its cell"}, "ground_state": {"method": "r²SCAN", "program": "dft", "energy_above_hull_meV_per_atom": 183, "magnetic_order": "antiferromagnetic"}, "notes_on_the_results": {"notes": ["The plasma frequency is 1.49 eV in the ab plane and 1.73 along c, with a root mean square of 1.57. On their own k-mesh, these sums have 0.46 states per eV and atom at the Fermi level.", "The resistivity times λ is 51.2 × 10⁻¹⁶ Ω m² in the ab plane and 38.5 along c, with a harmonic mean of 46.1.", "The remaining notes are on the crystal's structure and ground state.", "In its magnetic order, a distortion strains the crystal by up to 0.3% and shifts atoms by up to 0.05 Å, which is averaged out in the structure that is given."]}, "run_times": {"this_property": ["r²SCAN single point with band energies, 11 runs (18 atoms, 240 k-points, spin-polarised): from 78 s (bands at 38 k-points) to 6.9 min (bands at 638 k-points) on 16 vCPUs (AMD EPYC), summing to 42 min.", "BoltzTraP2, band interpolation and Boltzmann transport, 5 runs (18 atoms, 18 bands): from 5 s (38 irreducible k-points) to 23 s (1,719 irreducible k-points) on 4 vCPUs (AMD EPYC), summing to 46 s.", "Together these used 11 vCPU-hours."]}}